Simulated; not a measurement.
{"formula": "LuPtSb", "space_group": "F-43m", "property": "infrared spectrum", "method": {"name": "r²SCAN, from the harmonic vibrations at Γ and the Born charges", "program": "dft", "known_error": "In our tests of r²SCAN on 200 measured infrared and Raman lines of 41 crystals, half of the frequencies were within 1.6% and nine in ten within 7%, soft ones worst, but no intensity was compared with a measurement."}, "notes": ["By symmetry, the optical modes are 2T2, seen in both Raman and infrared spectra.", "Only a few kinds of bond are examined in naming a mode's motion, so it may also stretch others.", "The lines are at their harmonic, transverse frequencies. Stability away from Γ wasn't calculated. Intensities are areas, averaged over directions and for a mole of the formula as it's written. A relative one has the largest as 100. Only the main shares of the kinetic energy are given.", "The remaining notes are on the crystal's structure and ground state.", "With spin–orbit coupling a gap in r²SCAN is usually too narrow, so it needn't be nearer the real one than the gap without."], "caution": "Some of these results are doubtful; see the notes after them.", "values": {"infrared_active_lines": 2, "strongest_line_cm-1": null}, "structure": {"cell": {"a": 6.494}, "sites": [["Lu", "4a", 0, 0, 0], ["Pt", "4c", 0.25, 0.25, 0.25], ["Sb", "4b", 0.5, 0.5, 0.5]], "relaxed_in": "r²SCAN", "starting_structure": "a calculated one from the Materials Project"}, "ground_state": {"method": "r²SCAN", "program": "dft", "energy_above_hull_meV_per_atom": 0, "magnetic_order": "none"}, "notes_on_the_results": {"notes": ["In r²SCAN the least direct gap is only 0.13 eV, under our limit of 0.3 eV, below which the response to a field may not be converged. So the spectrum's numbers are only as calculated, and none but the number of lines counts as a value.", "The Born charges, as means over directions and each element's atoms, are 1.83 for Lu, −1.98 for Pt and 0.15 for Sb. A flat surface's strongest phonon polariton, at which the permittivity is −1, lies at 138 cm⁻¹.", "Spin–orbit coupling closes the gap in r²SCAN, so these values, which leave it out, may be far off.", "The remaining notes are on the crystal's structure and ground state.", "Without spin–orbit coupling, a narrow gap in r²SCAN of a compound of Sb, Te, Hg or Tl can be too wide as well as too narrow."]}, "run_times": {"this_property": ["r²SCAN DFPT Γ-point phonons, permittivity and Born charges with their ground state (3 atoms, 8×8×8 k-mesh, 13×13×13 k-mesh for the density and further k-points of its own for the field's response): 43 s on 4 vCPUs (AMD EPYC)."]}}